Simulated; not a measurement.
{"film": "amorphous InGaZnO₄ of low density (4.75 g/cm³)", "defect": "one added H", "series": "Added H atoms in amorphous InGaZnO₄ of low density (4.75 g/cm³), from site to site", "method": "Plane-wave PAW DFT in our DFT code, at the one k-point (¼, ¼, ¼) and at the film's own fixed lattice. r²SCAN found the structures, with the middle of a smooth cutoff at 330 eV in the searches and then at 540 eV. HSE06, DD-PBE0 and HISS are single points at those structures, at 510 eV. DD-PBE0 has 1/ε∞ = 0.337 of exact exchange, by the film's calculated ε∞, and HISS is a double range-separated hybrid. An even number of electrons was relaxed without spin, and then tested for a lower magnetic state in r²SCAN, but in the hybrids only at saddles with a narrow gap. \"HSE06, relaxed\" is no single point, but has each structure converged again in HSE06. At each charge DFT relaxed starting structures about the site, and for a full shell that stayed there a learned potential proposed more. The lowest form at the site was taken, which needn't be the lowest in the cell. Where hops were searched, it then settled, step by step, into any lower minimum that it reaches with its electrons kept, either over less than 0.2 eV or, if that minimum is no hop away, by a way no higher than its lowest hop. Values are for the settled form unless they say otherwise. H was searched throughout one sphere, of radius 3.5 Å about an O, so its forms lie at different places. At +1 it's a hydroxyl. At −1 it was searched as H⁻ on metal, and separately as a hydroxyl beside two electrons that metals trap within 4.2 Å of the H, and a level takes the lower of those in each method unless it says otherwise. That second search mostly began by drawing two metals together as the O between them made way. It had no learned potential, hops or settling, so how fast its form arises is unknown, and charge 0 wasn't started from it. A hop moves an O or H by over 1.5 Å to another site, or changes what an H is bonded to. It keeps any trapped electrons at every minimum and saddle on its way, and in r²SCAN has a barrier back of at least 0.15 eV. Its barrier is r²SCAN's highest saddle over the start, with no zero-point energy or correction for images. Where it has several, those within 0.1 eV of that one were tested too, and some lower ones, as where its prefactor is large. Its rate adds the waiting time over any of them that lengthens the wait by a quarter or more in some method. An untested one may still be the slowest. A rate is along that one way, and counts no time in any minimum but the start. A hop's end may fall further. A single hop may be undone, so these aren't the activation energies of diffusion. Climbing-image nudged elastic bands (NEBs) ran towards the likeliest neighbouring minima. A saddle was sought at each hump, and any that converged was relaxed down both sides, until saddles, or NEBs with no hump, joined the two ends, or a few rounds had run. The lowest hops found are given, with each sort of end in turn. Rates are from harmonic transition-state theory with quantum modes and no thermal expansion, times Skodje and Truhlar's tunnelling factor for a parabolic barrier. A prefactor is one saddle's rate divided by exp(−barrier/kT), so it includes the zero-point energy, which the barrier leaves out. Every method's rate has r²SCAN's prefactor, in which any other mode within 15 cm⁻¹ of zero counts as 15. The modes are the whole cell's, at the lower cutoff. Structures and charges are r²SCAN's. In, Ga and Zn count as bonded to O within 2.65, 2.35 and 2.5 Å, and to H within 2.45, 2.2 and 2.25. A bond to O is broken or made if it passes that by 0.15 Å on both sides. Coordinates are in Å from the O, the vacant site, the H or the middle of two H.", "film's_making": "The film is modelled by 8 cubic, periodic and stoichiometric cells of 168 atoms, with no surface and no hydrogen of their own. A learned potential cooled each from a melt, at 10 K/ps from 1,900 to 700 K, in a swollen box that it then released, which left it less dense, with wider voids. r²SCAN relaxed the cells to zero pressure, though a cube keeps a shear stress of about 1 GPa, and aged them: it put a vacancy (neutral, and +2) or a proton at each O, or a hydride beside each metal atom, relaxed, undid that and relaxed again, and kept any form that was over 0.04 eV lower with no O–O or metal–metal bond. A wider search can still find lower ones. A sputtered or ALD film isn't made so, and its structure may differ.", "known_errors": "At 34 sites r²SCAN's search was repeated with twice the effort and another seed. Of their 50 lowest barriers, 37 stayed within 0.05 eV. The rest moved by a median of 24%, and three several-fold, mostly as the defect began in another form. At the full cutoff and with opposite finite differences, 12 hops' r²SCAN prefactors moved by 0.08 of a decade (root mean square; 20%), but the harmonic approximation itself wasn't tested. Converged again in cells eight times as large, in r²SCAN at the lower cutoff, 61 barriers moved by 0.10 eV (root mean square; 12% of their mean), and most where the defect rearranges the film widely. Nine more had saddles whose filled level lay over r²SCAN's conduction edge or within 0.3 eV of it, and at least four of those ionised. Even with their electrons kept at the defect, the nine fell by 25% on average (17% in HSE06 at those structures), and two by over 75%. At the same structures, 31 r²SCAN barriers differed in VASP by 0.05 eV (root mean square; 6%). Against the RPA at the same structures, 36 barriers of defects with H were on average 12% lower in r²SCAN, and 7 to 8% in HSE06 and DD-PBE0, while HISS's scattered by 12%. For 24 of bare vacancies, the root mean square difference was 5% in HSE06 and DD-PBE0, 10% in r²SCAN and 14% in HISS. ", "lab_check": "We found no measurement of single hops in a film, or of H⁻'s, so only H⁺'s long-range diffusion was tested. For H⁺ in crystalline In₂O₃, HSE06's diffusivity at 450 °C was 6 times the measured one, within our bar of 30 times, but its activation energy was 44% (0.21 eV) too high, which misses our bar of 25%. In amorphous InGaZnO₄, HSE06's diffusivity (a geometric mean of eight cells) was off from four measured ones by a factor of 12 (from the logarithms' root mean square), within the bar of 30, being about 12 times too low at 100 °C and 19 times too high at 400. Its activation energy was 54% (0.44 eV) over the slope through those four, which misses the bar of 25%, and the other methods' were 46 to 68% over. The search was widened after the first comparison, in which HSE06 had a factor of 14 and 61%. The four are from one study, by way of a later paper's figure, of films rich in H whose ratio we took to be 1:1:1, and don't lie on one line: deuterium's slope up to 200 °C is 0.89 eV, and H's from 300 °C is 1.29. In crystalline ZnO, where we set no bar as measured slopes disagree, HSE06's diffusivity at 300 °C was about 85 times two measured ones, which traps may lower. Models of films' anneals and transistors' drift that were built on like calculations have missed their tests against measurements.", "cell": {"atoms": "In24 Ga24 Zn24 O96", "side_Å": 13.92, "film's_density_g/cm³": 4.75}, "site": "cell 1, site 164, an O that was chosen at random, apart from its cell's others", "charges": [{"charge": "+1", "start": {"hydrogen_is": "a hydroxyl", "hydrogen": [{"nearest_O_Å": 0.975, "next_O_Å": 2.16, "between_those_O_Å": 3.09, "nearest_O's_metals": "Ga at 1.93 Å (4 O), Zn at 2.18 Å (4 O)", "Bader_charge_e": 0.58}]}, "search": "19 relaxations at neighbouring places, 35 NEBs and 42 saddles", "hops": [{"hop": "the proton moves to another O", "saddles_on_the_way": 1, "H_moves_Å": [2.01], "film's_change": {"furthest_move": "Zn by 0.57 Å", "move_over_0.5_Å": "1 Zn", "bonds_made": "1 Zn–O"}, "saddle": {"its_unstable_mode_moves_most": "H", "hydrogen": [{"nearest_O_Å": 1.159, "next_O_Å": 1.37, "between_those_O_Å": 2.51, "nearest_O's_metals": "Ga at 1.91 Å (4 O), Zn at 2.00 Å (4 O), In at 2.35 Å (5 O)", "Bader_charge_e": 0.61}], "atoms_within_3.5_Å_of_the_moving_H_xyz": "H 0.00 0.00 0.00; O -0.94 0.57 -0.38; O 1.09 -0.80 0.20; Zn 0.13 0.96 -2.04; Zn -0.43 -2.27 0.84; Ga -2.45 -0.56 -0.72; Ga 1.24 -1.91 -1.34; O 0.56 -0.76 -2.60; O -2.33 -1.81 0.59; Zn 2.94 -0.09 1.04; O -0.21 -3.04 -0.93; Zn 1.91 2.66 -0.16; O 1.50 2.25 -1.94; In -2.32 2.35 -1.02", "imaginary_wavenumber_cm⁻¹": 798}, "end": {"hydrogen_is": "a hydroxyl", "hydrogen": [{"nearest_O_Å": 0.966, "next_O_Å": 2.72, "between_those_O_Å": 2.8, "nearest_O's_metals": "Zn at 2.00 Å (4 O), Ga at 2.02 Å (4 O), In at 2.25 Å (5 O)", "Bader_charge_e": 0.61}]}, "end_over_the_start_eV": {"r²SCAN": 0.37, "HSE06": 0.43, "DD-PBE0": 0.45, "HISS": 0.48, "HSE06, relaxed": 0.43}, "barrier_eV": {"r²SCAN": 0.64, "HSE06": 0.71, "DD-PBE0": 0.76, "HISS": 0.81, "HSE06, relaxed": 0.7}, "barrier's_range_across_methods": {"eV": 0.17, "percent_of_their_mean": 24}, "zero-point_change_eV": -0.14, "rates": {"100 °C": {"prefactor_THz": 420.0, "log10_of_the_rate_per_second": {"r²SCAN": 6.0, "HSE06": 5.1, "DD-PBE0": 4.4, "HISS": 3.7, "HSE06, relaxed": 5.1}, "range_in_decades": 2.3, "H's_rate_over_D's": 4.3}, "250 °C": {"prefactor_THz": 110.0, "log10_of_the_rate_per_second": {"r²SCAN": 7.9, "HSE06": 7.2, "DD-PBE0": 6.7, "HISS": 6.2, "HSE06, relaxed": 7.3}, "range_in_decades": 1.7, "H's_rate_over_D's": 2.9}, "400 °C": {"prefactor_THz": 57.0, "log10_of_the_rate_per_second": {"r²SCAN": 9.0, "HSE06": 8.5, "DD-PBE0": 8.1, "HISS": 7.7, "HSE06, relaxed": 8.5}, "range_in_decades": 1.3, "H's_rate_over_D's": 2.3}}}, {"hop": "the proton moves to another O", "saddles_on_the_way": 2, "H_moves_Å": [3.69], "film's_change": {"furthest_move": "Zn by 0.69 Å", "move_over_0.5_Å": "1 Zn", "bonds_made": "1 Zn–O"}, "saddle": {"its_unstable_mode_moves_most": "H", "hydrogen": [{"nearest_O_Å": 1.157, "next_O_Å": 1.33, "between_those_O_Å": 2.39, "nearest_O's_metals": "Ga at 1.87 Å (4 O), Zn at 2.00 Å (4 O), Zn at 2.10 Å (4 O)", "Bader_charge_e": 0.61}], "atoms_within_3.5_Å_of_the_moving_H_xyz": "H 0.00 0.00 0.00; O 1.07 0.41 -0.14; O -1.31 0.25 0.07; Zn -0.12 1.69 1.02; Zn 0.93 0.40 -2.14; Ga -1.84 -0.44 -1.56; O -0.35 -1.06 -2.42; O 0.10 0.61 2.62; Ga 2.81 0.05 0.44; Ga -1.58 0.17 3.07", "imaginary_wavenumber_cm⁻¹": 938}, "end": {"hydrogen_is": "a hydroxyl", "hydrogen": [{"nearest_O_Å": 0.97, "next_O_Å": 2.58, "between_those_O_Å": 2.81, "nearest_O's_metals": "Ga at 1.94 Å (4 O), Zn at 2.06 Å (4 O), Zn at 2.19 Å (4 O)", "Bader_charge_e": 0.6}]}, "end_over_the_start_eV": {"r²SCAN": 0.04, "HSE06": 0.05, "DD-PBE0": 0.05, "HISS": 0.09}, "barrier_eV": {"r²SCAN": 0.68, "HSE06": 0.68, "DD-PBE0": 0.72, "HISS": 0.77, "HSE06, relaxed": 0.69}, "barrier's_range_across_methods": {"eV": 0.09, "percent_of_their_mean": 12}, "zero-point_change_eV": -0.12, "rates": {"100 °C": {"prefactor_THz": 450.0, "log10_of_the_rate_per_second": {"r²SCAN": 5.4, "HSE06": 5.4, "DD-PBE0": 4.9, "HISS": 4.3, "HSE06, relaxed": 5.4}, "range_in_decades": 1.2, "H's_rate_over_D's": 4.7}, "250 °C": {"prefactor_THz": 120.0, "log10_of_the_rate_per_second": {"r²SCAN": 7.5, "HSE06": 7.5, "DD-PBE0": 7.2, "HISS": 6.7, "HSE06, relaxed": 7.5}, "range_in_decades": 0.8, "H's_rate_over_D's": 3.0}, "400 °C": {"prefactor_THz": 66.0, "log10_of_the_rate_per_second": {"r²SCAN": 8.7, "HSE06": 8.7, "DD-PBE0": 8.4, "HISS": 8.1, "HSE06, relaxed": 8.7}, "range_in_decades": 0.6, "H's_rate_over_D's": 2.4}}, "notes": ["At the end, relaxing in HSE06 led to another structure, with a move of 0.6 Å, so that has no value."]}, {"hop": "the proton moves to another O", "saddles_on_the_way": 2, "H_moves_Å": [3.62], "film's_change": {"furthest_move": "Zn by 0.79 Å", "move_over_0.5_Å": "2 Zn", "bonds_broken": "1 Zn–O", "bonds_made": "2 Zn–O"}, "saddle": {"its_unstable_mode_moves_most": "H", "hydrogen": [{"nearest_O_Å": 1.176, "next_O_Å": 1.35, "between_those_O_Å": 2.43, "nearest_O's_metals": "Ga at 1.83 Å (4 O), Zn at 2.11 Å (4 O), Zn at 2.14 Å (4 O)", "Bader_charge_e": 0.61}], "atoms_within_3.5_Å_of_the_moving_H_xyz": "H 0.00 0.00 0.00; O 0.57 0.28 0.99; O -0.86 0.36 -0.97; Zn 0.67 1.83 -0.48; Ga -0.98 0.29 1.98; O 1.93 0.79 -1.42; O -2.41 -0.59 1.28; Ga -1.09 -0.39 -2.67; Zn -2.85 -0.36 -0.53; Zn 2.36 -0.03 2.07; O -1.41 1.97 2.50", "imaginary_wavenumber_cm⁻¹": 1099}, "end": {"hydrogen_is": "a hydroxyl", "hydrogen": [{"nearest_O_Å": 0.974, "next_O_Å": 2.14, "between_those_O_Å": 2.67, "nearest_O's_metals": "Ga at 1.86 Å (4 O), Zn at 2.14 Å (4 O), Zn at 2.26 Å (4 O)", "Bader_charge_e": 0.61}]}, "end_over_the_start_eV": {"r²SCAN": 0.31, "HSE06": 0.27, "DD-PBE0": 0.27, "HISS": 0.28, "HSE06, relaxed": 0.27}, "barrier_eV": {"r²SCAN": 1.05, "HSE06": 1.05, "DD-PBE0": 1.1, "HISS": 1.17, "HSE06, relaxed": 1.05}, "barrier's_range_across_methods": {"eV": 0.12, "percent_of_their_mean": 11}, "zero-point_change_eV": -0.13, "rates": {"100 °C": {"prefactor_THz": 750.0, "log10_of_the_rate_per_second": {"r²SCAN": 0.7, "HSE06": 0.7, "DD-PBE0": 0.0, "HISS": -1.0, "HSE06, relaxed": 0.7}, "range_in_decades": 1.7, "H's_rate_over_D's": 5.7}, "250 °C": {"prefactor_THz": 170.0, "log10_of_the_rate_per_second": {"r²SCAN": 4.1, "HSE06": 4.1, "DD-PBE0": 3.6, "HISS": 2.9, "HSE06, relaxed": 4.1}, "range_in_decades": 1.2, "H's_rate_over_D's": 3.2}, "400 °C": {"prefactor_THz": 84.0, "log10_of_the_rate_per_second": {"r²SCAN": 6.1, "HSE06": 6.1, "DD-PBE0": 5.7, "HISS": 5.1, "HSE06, relaxed": 6.1}, "range_in_decades": 0.9, "H's_rate_over_D's": 2.5}}}]}, {"charge": "−1", "start": {"hydrogen_is": "H on metal", "hydrogen": [{"nearest_O_Å": 2.652, "its_metals": "Ga at 1.56 Å (3 O)", "Bader_charge_e": -0.38}]}, "search": "22 relaxations at neighbouring places, 16 NEBs and 20 saddles", "ionising": "It can give electrons to the conduction band, as it becomes a hydroxyl. In r²SCAN the lowest such way found has its top 1.59 eV over the start. That is only an upper bound, and has no rate, since the band lies well over its true edge at this k-point.", "hops": [{"hop": "H moves among the metals", "saddles_on_the_way": 3, "H_moves_Å": [3.58], "film's_change": {"furthest_move": "Ga by 1.29 Å", "move_over_0.5_Å": "1 Ga, 3 O and 1 Zn", "bonds_broken": "2 Zn–O", "bonds_made": "1 Ga–O"}, "saddle": {"its_unstable_mode_moves_most": "H", "hydrogen": [{"nearest_O_Å": 2.544, "its_metals": "Zn at 1.59 Å (3 O)", "Bader_charge_e": -0.38}], "atoms_within_3.5_Å_of_the_moving_H_xyz": "H 0.00 0.00 0.00; Zn 0.62 -0.18 1.46; O -2.36 -0.96 -0.02; O -1.15 0.58 2.28; Zn -2.42 0.83 -0.61; O 2.51 -0.56 0.89; Ga -0.91 2.34 1.75; O 0.72 2.81 1.10; O -0.21 -0.17 -3.14; Zn -2.55 -0.96 1.90; Zn 0.69 -2.61 -1.99; O 1.33 -3.11 -0.27", "imaginary_wavenumber_cm⁻¹": 84}, "end": {"hydrogen_is": "H on metal", "hydrogen": [{"nearest_O_Å": 2.484, "its_metals": "Zn at 1.64 Å (3 O), In at 2.11 Å (4 O), Zn at 2.13 Å (4 O)", "Bader_charge_e": -0.47}]}, "end_over_the_start_eV": {"r²SCAN": -0.03, "HSE06": -0.02, "DD-PBE0": -0.03, "HISS": -0.01, "HSE06, relaxed": -0.02}, "barrier_eV": {"r²SCAN": 0.91, "HSE06": 0.98, "DD-PBE0": 1.04, "HISS": 1.13, "HSE06, relaxed": 0.98}, "barrier's_range_across_methods": {"eV": 0.23, "percent_of_their_mean": 23}, "zero-point_change_eV": -0.07, "rates": {"100 °C": {"prefactor_THz": 110.0, "log10_of_the_rate_per_second": {"r²SCAN": 1.8, "HSE06": 0.7, "DD-PBE0": -0.1, "HISS": -1.3, "HSE06, relaxed": 0.8}, "range_in_decades": 3.1, "H's_rate_over_D's": 1.3}, "250 °C": {"prefactor_THz": 76.0, "log10_of_the_rate_per_second": {"r²SCAN": 5.2, "HSE06": 4.4, "DD-PBE0": 3.8, "HISS": 3.0, "HSE06, relaxed": 4.4}, "range_in_decades": 2.2, "H's_rate_over_D's": 1.2}, "400 °C": {"prefactor_THz": 65.0, "log10_of_the_rate_per_second": {"r²SCAN": 7.0, "HSE06": 6.4, "DD-PBE0": 6.0, "HISS": 5.3, "HSE06, relaxed": 6.5}, "range_in_decades": 1.7, "H's_rate_over_D's": 1.2}}}, {"hop": "H moves among the metals", "saddles_on_the_way": 3, "H_moves_Å": [2.39], "film's_change": {"furthest_move": "Ga by 1.25 Å", "move_over_0.5_Å": "1 Ga, 3 O and 1 In", "bonds_broken": "1 In–O and 1 Zn–O", "bonds_made": "1 In–O and 1 Ga–O"}, "saddle": {"its_unstable_mode_moves_most": "Zn", "hydrogen": [{"nearest_O_Å": 2.383, "its_metals": "Zn at 1.67 Å (3 O), Zn at 1.80 Å (4 O)", "Bader_charge_e": -0.43}], "moving_O's_metals": "Zn at 1.98 Å (3 O), In at 2.03 Å (5 O), Zn at 2.05 Å (4 O)", "atoms_within_3.5_Å_of_the_moving_O_xyz": "O 0.00 0.00 0.00; Zn 0.30 0.44 1.90; In 1.13 -0.53 -1.59; Zn -1.04 -1.49 0.94; H -1.05 -0.41 2.38; O -0.25 0.87 -2.80; O -0.90 -2.81 -0.58; In -2.11 1.13 -1.96; O -0.10 2.29 2.23; O -3.05 -0.60 -1.20; O 0.10 -1.89 -2.90; O 1.73 -0.28 2.99; O 2.76 -1.84 -1.07", "imaginary_wavenumber_cm⁻¹": 75}, "end": {"hydrogen_is": "H on metal", "hydrogen": [{"nearest_O_Å": 2.364, "its_metals": "Zn at 1.64 Å (3 O), Zn at 1.75 Å (4 O)", "Bader_charge_e": -0.4}]}, "end_over_the_start_eV": {"r²SCAN": 0.62, "HSE06": 0.82, "DD-PBE0": 0.93, "HISS": 1.1, "HSE06, relaxed": 0.82}, "barrier_eV": {"r²SCAN": 1.05, "HSE06": 1.23, "DD-PBE0": 1.35, "HISS": 1.52, "HSE06, relaxed": 1.22}, "barrier's_range_across_methods": {"eV": 0.47, "percent_of_their_mean": 37}, "zero-point_change_eV": -0.07, "rates": {"100 °C": {"prefactor_THz": 79.0, "log10_of_the_rate_per_second": {"r²SCAN": -0.3, "HSE06": -2.7, "DD-PBE0": -4.3, "HISS": -6.7, "HSE06, relaxed": -2.6}, "range_in_decades": 6.4, "H's_rate_over_D's": 1.1}, "250 °C": {"prefactor_THz": 55.0, "log10_of_the_rate_per_second": {"r²SCAN": 3.6, "HSE06": 1.9, "DD-PBE0": 0.8, "HISS": -0.9, "HSE06, relaxed": 2.0}, "range_in_decades": 4.5, "H's_rate_over_D's": 1.1}, "400 °C": {"prefactor_THz": 47.0, "log10_of_the_rate_per_second": {"r²SCAN": 5.8, "HSE06": 4.5, "DD-PBE0": 3.6, "HISS": 2.3, "HSE06, relaxed": 4.5}, "range_in_decades": 3.5, "H's_rate_over_D's": 1.1}}}]}], "note_on_the_runs": "A run of rough relaxations has up to four, with the time of all and the steps of the longest.", "run_times": ["rough r²SCAN relaxations of a search, in our DFT code, 11 runs (169 atoms): 140 to 633 s each on 8 vCPUs (AMD EPYC).", "rough r²SCAN bands, with their saddles and descents, in our DFT code, 51 runs (169 atoms): 206 to 2,521 s each on 8 vCPUs (AMD EPYC, Intel Xeon).", "r²SCAN saddle search and single point, in our DFT code, 6 runs (169 atoms): 346 to 1,141 s each on 8 vCPUs (AMD EPYC).", "single points in HSE06, DD-PBE0, HISS, with the search for lower states, in our DFT code, 10 runs (169 atoms): 41 to 126 s each on one H200.", "HSE06 saddle search and single point, in our DFT code, 5 runs (169 atoms): 32 to 43 s each on one H200.", "r²SCAN relaxation and single point, in our DFT code, 5 runs (169 atoms): 237 to 351 s each on 8 vCPUs (AMD EPYC, Intel Xeon).", "HSE06 relaxation and single point, in our DFT code, 5 runs (169 atoms): 22 to 25 s each on one H200.", "the whole cell's rough r²SCAN force constants, by finite differences, in our DFT code, 7 runs (169 atoms): 211 to 239 s each on one H200."]}